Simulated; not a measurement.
{"series": "Splitting the dimer of MI5, in the gas", "what_changes": "the central atom, M", "about": "These values are gathered from the members' own records, and the series may have further members that aren't given here. A pair of members is compared in the methods that have both. The methods disagree on it if two put it in opposite orders, each by more than any stated margin, and it's otherwise too close to tell if one is within that margin. Signs are counted likewise. A percentage is null where the mean size is within the margin. Agreement between methods doesn't show that they're right.", "quantities": [{"quantity": "the reaction's enthalpy at 298 K, in kJ/mol", "methods_and_checks": ["Single points, in Gaussian bases, on PBE0-D3(BJ) structures, with shared vibrational and spin–orbit terms. CCSD(T) is in a triple-zeta basis, with MP2's correction to quadruple zeta. A member may never have been made. The check that follows covers only the members that are marked as within it. On 20 measured enthalpies of splitting dimers (halides of Li, Na, K, Al, Ga, In, Sn and Fe, and Al2Me6), ωB97M-V is off by a mean of 5 kJ/mol (3.1%), and passes the marks that were set beforehand."], "members": [{"member": "NbI5", "note": "The dimer is bridged by 2 I.", "ωB97M-V": 63.7, "PBE0-D3(BJ)": 74.3, "r²SCAN-D4": 39.6, "ωB97M(2)": 86.0}, {"member": "TaI5", "note": "The dimer is bridged by 2 I.", "ωB97M-V": 68.0, "PBE0-D3(BJ)": 76.1, "r²SCAN-D4": 40.0, "ωB97M(2)": 85.5}, {"member": "MoI5", "note": "The dimer is bridged by 2 I. In ωB97M-V, [MoI5]2 is a mixture of spins (⟨S²⟩ is 2.17, against 2.00 for a pure triplet), and its energy isn't corrected for that. In ωB97M-V the broken-symmetry singlet (a mixture of spins, with ⟨S²⟩ = 1.18 in ωB97M-V) of [MoI5]2 is only 0 kJ/mol higher, which is too little to be sure of its spin.", "ωB97M-V": 41.4, "PBE0-D3(BJ)": 67.9, "r²SCAN-D4": 38.6, "ωB97M(2)": 74.0}, {"member": "WI5", "note": "The dimer is bridged by 2 I. In ωB97M-V the broken-symmetry singlet (a mixture of spins, with ⟨S²⟩ = 1.03 in ωB97M-V) of [WI5]2 is only 0 kJ/mol higher, which is too little to be sure of its spin.", "ωB97M-V": 50.3, "PBE0-D3(BJ)": 75.5, "r²SCAN-D4": 46.5, "ωB97M(2)": 73.9}], "agreement": {"margin": 4.0, "all methods": {"on_each_member's_sign": {"agree": 4, "disagree": 0}, "on_each_pair's_order": {"agree": 0, "disagree": 2, "too_close_to_tell": 4}}, "PBE0-D3(BJ) against ωB97M-V": {"on_each_member's_sign": {"agree": 4, "disagree": 0}, "on_each_pair's_order": {"agree": 3, "disagree": 0, "too_close_to_tell": 3}, "mean_difference": 17.6, "mean_absolute_difference_as_percent_of_the_mean_size": 31.5, "mean_absolute_difference_in_changes_between_members_as_percent_of_their_mean_size": 74.9}, "r²SCAN-D4 against ωB97M-V": {"on_each_member's_sign": {"agree": 4, "disagree": 0}, "on_each_pair's_order": {"agree": 1, "disagree": 2, "too_close_to_tell": 3}, "mean_difference": -14.7, "mean_absolute_difference_as_percent_of_the_mean_size": 26.3, "mean_absolute_difference_in_changes_between_members_as_percent_of_their_mean_size": 102.9}, "ωB97M(2) against ωB97M-V": {"on_each_member's_sign": {"agree": 4, "disagree": 0}, "on_each_pair's_order": {"agree": 4, "disagree": 0, "too_close_to_tell": 2}, "mean_difference": 24.0, "mean_absolute_difference_as_percent_of_the_mean_size": 43.0, "mean_absolute_difference_in_changes_between_members_as_percent_of_their_mean_size": 50.0}}}]}